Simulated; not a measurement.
{"formula": "BiMnBr5", "space_group": "C2/c", "property": "refractive index and optical absorption", "method": {"name": "r²SCAN+U+rVV10 by independent particles, moved to HSE06's gap, without excitons, local fields, phonons or spin–orbit coupling", "program": "dft", "known_error": "We have no test on magnets, and in our tests on 54 other crystals with direct gaps over 1.2 eV, it missed the refractive index measured below the gap by 3% on average."}, "notes": ["In a magnet one shift for all transitions is crude, and those within an ion's own shell, which colour many such crystals, are missing. If p, d or f levels of Bi form a band edge, spin–orbit coupling mixes them, which can shrink the spread between polarisations.", "The onsets share the error of HSE06's gap. In our tests on 44 magnetic insulators of 3d metals, HSE06 missed the measured gap, mostly an edge of absorption, by 0.7 eV on average, and was usually too wide.", "The remaining notes are on the crystal's structure and ground state.", "In our tests on five chlorides and bromides, the gap in r²SCAN with a U was up to 1.5 eV too narrow.", "With spin–orbit coupling a gap in r²SCAN+U+rVV10 is usually too narrow, so it needn't be nearer the real one than the gap without.", "r²SCAN+U+rVV10 can choose the wrong magnetic order, or give one to a crystal that really has none."], "caution": "Some of these results are doubtful; see the notes after them.", "structure": {"cell": {"a": 10.674, "b": 9.653, "c": 10.85, "beta": 118.59}, "sites": [["Bi", "4c", 0.25, 0.25, 0], ["Mn", "4e", 0, 0.1473, 0.25], ["Br", "4e", 0, 0.6707, 0.25], ["Br", "8f", 0.1109, 0.3246, 0.1588], ["Br", "8f", 0.1744, 0.0376, 0.478]], "relaxed_in": "r²SCAN+U+rVV10 (U = 1.7 eV on Mn)", "starting_structure": "a calculated one from the Alexandria database"}, "values": {"refractive_index_at_long_wavelengths": 2.16, "electronic_permittivity": 4.68, "refractive_index_at_589_nm": 2.36, "refractive_index_at_589_nm_by_polarisation": {"along b": 2.24, "at 26° from a": 2.26, "at 54° from c": 2.55}, "birefringence_at_long_wavelengths": 0.148, "birefringence_at_589_nm": 0.312, "abbe_number": null, "onset_of_direct_absorption_at_1_per_μm_eV": 2.63, "onset_above_band_gap_eV": 0.0, "onset_of_direct_absorption_at_10_per_μm_eV": 2.79, "direct_absorption_at_589_nm_per_μm": 0, "efficiency_of_an_ideal_solar_cell_0.5_μm_thick_by_direct_absorption_percent": 9.9}, "ground_state": {"method": "r²SCAN+U+rVV10", "program": "dft", "energy_above_hull_meV_per_atom": 99, "magnetic_order": "antiferromagnetic"}, "notes_on_the_results": {"notes": ["Every transition is moved up by 0.35 eV, which makes the least direct gap 2.63 eV, as in HSE06. That is also its band gap.", "The transition across r²SCAN+U+rVV10's least direct gap, at Γ, is allowed: its Kane energy 2|p|²/m is 2.10 eV, as a mean over polarisations.", "Some polarisation reaches 1 per μm at 2.63 eV, and at 2.90 eV all of them do, a spread of 0.27 eV. The first polarisation lies at 59° from c and the last at 28° from a, 88° apart.", "Up to 10 eV, the mean ε₂, smoothed by 0.1 eV, has peaks of 2.5 at 2.9 eV and 7.0 at 4.3 eV.", "The mean index rises by 0.2744 from 656 to 486 nm, for an Abbe number of 4.9, which doesn't count, since the crystal absorbs at or near those wavelengths.", "Sunlight (AM1.5G) offers 4.7 mA/cm² above the band gap of 2.63 eV, of which a film 500 nm thick on a mirror, with no reflection at its front, absorbs 4.6. With only the radiative loss of a perfect absorber with that gap, a film's efficiency would be 9.9%.", "Spin–orbit coupling, which is left out, narrows the band gap by an estimated 0.65 eV, and may move the onsets by as much. The absorption at 589 nm could then be much stronger. A solar cell's efficiency could be far from this one."]}, "run_times": {"this_property": ["HSE06 single point with band energies (14 atoms, 18 k-points, bands at 5 k-points, spin-polarised): 92 s on 16 vCPUs (Intel Xeon).", "PBEsol+U single point (14 atoms, 9 k-points, spin-polarised): 8 s on 4 vCPUs (Intel Xeon).", "HSE06 single point (14 atoms, 18 k-points, spin-polarised): 43 s on 16 vCPUs (Intel Xeon).", "r²SCAN+U+rVV10 single point with independent-particle optics (14 atoms, 98 k-points, 159 bands, k·p interpolation between the k-points, spin-polarised): 60 s on 16 vCPUs (AMD EPYC).", "r²SCAN+U+rVV10 single point with independent-particle optics (14 atoms, 98 k-points, 1 k-point for the optics, 39 empty bands, spin-polarised): 2.0 min on 16 vCPUs (Intel Xeon).", "Together these used 85 vCPU-minutes."]}}